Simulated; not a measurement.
{"formula": "LiYCdCl6", "space_group": "P-31c", "property": "relaxed structure and formation energy", "method": {"name": "r²SCAN+rVV10", "program": "dft"}, "notes": ["A learned potential took the relaxation's first steps, and DFT finished it. No distortion of lower symmetry was looked for, except any that an order of spins or orbitals brings, so the crystal may be unstable against one.", "The hull is built from a list of measured and predicted phases of these elements, in the same method. Most of those were relaxed by a learned potential and then loosely by DFT, which in a few left the potential's cell as it was.", "In our tests the cohesive energies of 22 transition metals missed by 0.4 eV per atom on average, and a compound carries its elements' errors in proportion.", "Our list of phases has no other structure of this formula, so none was compared.", "The gap of a halide in r²SCAN+rVV10 is typically 25 to 35% too narrow, by our tests."], "structure": {"cell": {"a": 6.561, "c": 11.666}, "sites": [["Li", "2b", 0, 0, 0], ["Y", "2c", "1/3", "2/3", 0.25], ["Cd", "2d", "2/3", "1/3", 0.25], ["Cl", "12i", -0.001, 0.3343, 0.1233]], "relaxed_in": "r²SCAN+rVV10", "before_relaxation": {"source": "a calculated one from the Alexandria database", "space_group": "P-31c", "cell": {"a": 6.692, "c": 11.943}, "sites": [["Li", "2b", 0, 0, 0], ["Y", "2c", "1/3", "2/3", 0.25], ["Cd", "2d", "2/3", "1/3", 0.25], ["Cl", "12i", 0.0013, 0.3385, 0.1256]]}}, "values": {"formation_energy_eV_per_atom": -2.123, "energy_above_hull_meV_per_atom": 28, "cohesive_energy_eV_per_atom": 3.81, "band_gap_eV": 4.85, "gap_is_direct": true, "least_direct_gap_eV": 4.85, "density_g_per_cm3": 3.21, "volume_Å3_per_atom": 24.16, "magnetic_order": "none", "dimensions_of_bonding": 3, "is_polar": false, "nearest_neighbours_Å": {"Cd–Cl": 2.63, "Li–Cl": 2.63, "Y–Cl": 2.64}, "neighbours": {"Li": "6 Cl at 2.63 Å [LiCl₆ octahedron]", "Y": "6 Cl at 2.64 Å [YCl₆ octahedron]", "Cd": "6 Cl at 2.63 Å [CdCl₆ octahedron]", "Cl": "1 Li at 2.63 Å, 1 Cd at 2.63 Å and 1 Y at 2.64 Å"}, "shortest_distances_of_other_pairs_Å": {"Y–Cd": 3.79}, "lowest_mixture_of_other_formulas": [{"formula": "YCl3", "space_group": "Cmcm", "share_of_atoms": 0.444, "formation_energy_eV_per_atom": -2.705, "structure_is_from": "our own calculations"}, {"formula": "CdCl2", "space_group": "R-3m", "share_of_atoms": 0.333, "formation_energy_eV_per_atom": -1.429, "structure_is_from": "the Materials Project"}, {"formula": "LiCl", "space_group": "Fm-3m", "share_of_atoms": 0.222, "formation_energy_eV_per_atom": -2.126, "structure_is_from": "the Materials Project"}], "energy_above_that_mixture_meV_per_atom": 28}, "notes_on_the_results": {"notes": ["Through its 6 Cl, Li shares corners with 6 Y and 6 Cd. Through its 6 Cl, Y shares edges with 3 Cd, and corners with 6 Li. Through its 6 Cl, Cd shares edges with 3 Y, and corners with 6 Li.", "The formation energy is relative to bcc Li, hcp Y (ferromagnetic in r²SCAN+rVV10, unlike the real metal; the moments lower that metal by about 40 meV per Y atom), hcp Cd and Cl₂ molecules.", "The YCl₃ in the mixture lies 29 meV per atom below a measured form, which is in space group C2/m (COD 1528118).", "No moments survive from a start with parallel spins.", "The band gap is direct, at Γ."], "on_the_method": {"known_error": "On compounds with a large volume per atom in our tests, it missed measured formation enthalpies by 0.06 eV per atom and volumes by 1.7% on average. Its competing phases and elements may have used any of our builds. Put on one zero, their energies agreed within 0.13 meV per atom in nine of ten, but about one magnetic run in fifty ended in another state."}}, "run_times": {"relaxation_and_ground_state": ["The learned potential PET-MAD, first guess at the structure, which DFT may not use (18 atoms): 12 s on 4 vCPUs (Intel Xeon).", "r²SCAN+rVV10 single point (18 atoms, 32 k-points, spin-polarised): 29 s on 4 vCPUs (Intel Xeon).", "r²SCAN+rVV10 single point (18 atoms, 144 k-points): 5 s on 16 vCPUs (Intel Xeon).", "r²SCAN+rVV10 relaxation (18 atoms, 32 k-points, 5 steps): 8 s on 16 vCPUs (Intel Xeon).", "r²SCAN+rVV10 single point with band energies (18 atoms, 32 k-points, bands at 30 k-points): 9 s on 16 vCPUs (Intel Xeon).", "r²SCAN+rVV10 single point with band energies (18 atoms, 32 k-points, bands at 11 k-points): 20 s on 4 vCPUs (Intel Xeon).", "Together these used 9.9 vCPU-minutes."]}}